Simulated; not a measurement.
{"formula": "Cs2OsO4", "space_group": "Cmcm", "property": "relaxed structure and formation energy", "method": {"name": "r²SCAN+rVV10", "program": "dft"}, "notes": ["A learned potential took the relaxation's first steps, and DFT finished it. No distortion of lower symmetry was looked for, except any that an order of spins or orbitals brings, so the crystal may be unstable against one.", "The values with spin–orbit coupling rest on a further run, with no atom moved and the spins started along c. All the others leave it out.", "The hull is built from a list of measured and predicted phases of these elements, in the same method. Most of those were relaxed by a learned potential and then loosely by DFT, which in a few left the potential's cell as it was.", "In our tests the cohesive energies of 22 transition metals missed by 0.4 eV per atom on average, and a compound carries its elements' errors in proportion.", "A label such as Cs1 counts that element's sites, in the structure's order.", "The formation energy is relative to bcc Cs, hcp Os and O₂ molecules.", "Without a U, the gap in r²SCAN+rVV10 of a compound with moments on an open d shell can be several times too narrow.", "The magnetic orders were compared without spin–orbit coupling, which is strong on Os, and can change which is lowest.", "r²SCAN+rVV10 can choose the wrong magnetic order, or give one to a crystal that really has none."], "structure": {"cell": {"a": 6.704, "b": 11.252, "c": 8.872}, "sites": [["Cs", "4a", 0, 0, 0], ["Cs", "4c", 0, 0.3093, 0.25], ["Os", "4c", 0, 0.6495, 0.25], ["O", "8f", 0, 0.2589, 0.586], ["O", "8g", 0.2119, 0.5507, 0.25]], "relaxed_in": "r²SCAN+rVV10", "before_relaxation": {"source": "a calculated one, made by putting other elements into a structure from the Materials Project or the Crystallography Open Database and relaxing it with the learned potential PET-OMat", "space_group": "Cmcm", "cell": {"a": 7.016, "b": 11.489, "c": 9.037}, "sites": [["Cs", "4a", 0, 0, 0], ["Cs", "4c", 0, 0.3151, 0.25], ["Os", "4c", 0, 0.6504, 0.25], ["O", "8f", 0, 0.2582, 0.5873], ["O", "8g", 0.2082, 0.5546, 0.25]]}}, "values": {"formation_energy_eV_per_atom": -1.514, "energy_above_hull_meV_per_atom": 58, "cohesive_energy_eV_per_atom": 4.59, "band_gap_eV": 1.35, "gap_is_direct": false, "least_direct_gap_eV": 1.44, "density_g_per_cm3": 5.16, "volume_Å3_per_atom": 23.9, "magnetic_order": "antiferromagnetic", "kind_of_order_is_decided_in_this_method": true, "net_moment_μB_per_formula_unit": 0.0, "formation_energy_with_spin_orbit_eV_per_atom": -1.516, "band_gap_with_spin_orbit_eV": 1.27, "dimensions_of_bonding": 3, "is_polar": false, "nearest_neighbours_Å": {"Os–O": 1.78, "Cs–O": 3.0}, "neighbours": {"Cs1": "6 O (4 at 3.00 and 2 at 3.01 Å) [CsO₆ octahedron, angles 80 to 100°]", "Cs2": "10 O (4 at 3.03 to 3.07 and 6 at 3.49 to 3.73 Å)", "Os": "4 O (2 at 1.78 and 2 at 1.80 Å) [OsO₄ tetrahedron, angles 104 to 111°]", "O1": "1 Os at 1.78 Å and 4 Cs (1 at 3.01, 1 at 3.03 and 2 at 3.73 Å)", "O2": "1 Os at 1.80 Å and 4 Cs (2 at 3.00, 1 at 3.07 and 1 at 3.49 Å)"}, "shortest_distances_of_other_pairs_Å": {"Cs–Os": 3.8}, "lowest_mixture_of_other_formulas": [{"formula": "Cs3OsO5", "space_group": "Cmcm", "share_of_atoms": 0.791, "formation_energy_eV_per_atom": -1.639, "structure_is_by_analogy": true}, {"formula": "CsOs2O6", "space_group": "Fd-3m", "share_of_atoms": 0.198, "formation_energy_eV_per_atom": -1.395, "structure_is_from": "the Materials Project"}, {"formula": "Os", "share_of_atoms": 0.011}], "energy_above_that_mixture_meV_per_atom": 58}, "notes_on_the_results": {"notes": ["Another structure of this formula, one from our own calculations in space group Pnma, lies 55 meV per atom below the crystal. That structure has a formation energy of −1.569 eV per atom and 22.2 Å³ per atom, and is listed with 28 atoms in its primitive cell. On its own mesh of k-points, that structure's gap is 1.3 eV in r²SCAN+rVV10.", "The band gap is indirect, from the zone-boundary point k = (0.5, 0.5, 0.5) to Γ. The least direct gap lies at the zone-boundary point k = (0.5, 0.5, 0.5). Here k is in the reciprocal axes of the conventional cell."], "on_the_method": {"known_error": "On compounds with a large volume per atom in our tests, it missed measured formation enthalpies by 0.06 eV per atom and volumes by 1.7% on average. Its competing phases and elements may have used any of our builds. Put on one zero, their energies agreed within 0.13 meV per atom in nine of ten, but about one magnetic run in fifty ended in another state."}}, "run_times": {"relaxation_and_ground_state": ["The learned potential PET-MAD, first guess at the structure, which DFT may not use (14 atoms): 11 s on 4 vCPUs (Intel Xeon).", "r²SCAN+rVV10 single point, 10 runs: from 7 s (14 atoms, 3×3×3 k-mesh, spin-polarised, light settings) to 19 s (28 atoms, 12 k-points, spin-polarised, light settings) on 4 vCPUs (Intel Xeon), summing to 1.8 min.", "r²SCAN+rVV10 single point, 7 runs (spin-polarised): from 5 s (28 atoms, 16 k-points, light settings) to 23 s (14 atoms, 144 k-points) on 16 vCPUs, summing to 91 s.", "r²SCAN+rVV10 relaxation (14 atoms, 36 k-points, spin-polarised, 6 steps): 15 s on 16 vCPUs (Intel Xeon).", "r²SCAN+rVV10 single point with band energies, 3 runs (14 atoms, spin-polarised): from 11 s (3×3×3 k-mesh, bands at 12 k-points) to 29 s (144 k-points, bands at 26 k-points) on 16 vCPUs, summing to 53 s.", "r²SCAN+rVV10+SOC single point with band energies (14 atoms, 3×3×3 k-mesh, bands at 12 k-points): 23 s on 16 vCPUs (Intel Xeon).", "Together these used 57 vCPU-minutes."]}}